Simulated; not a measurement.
{"formula": "LiF", "space_group": "Fm-3m", "property": "the electronic and static permittivities, Born charges and optical vibrations at Γ", "method": {"name": "the dielectric response, starting from the crystal as relaxed in HSEsol", "program": "our DFT code", "run_in": "HSEsol", "as_run": ["Our DFT code calculated the response to a field and the vibrations at Γ by perturbation theory in HSEsol, for the relaxed crystal."], "by_quantity": ["birefringence: HSEsol, of the electrons alone, at long wavelengths; in size", "refractive index: HSEsol, of the electrons alone, at long wavelengths"], "in_general": "Perturbation theory gives the electronic permittivity and, except in most magnets, the Born charges. Where it can't take the ground state's functional, another stands in. Harmonic vibrations give the ions' part. Against measurements, r²SCAN's electronic permittivity was typically 5% off (HSE06's 2%), at worst 31% high or 66% low, and the top frequency 3%. Across 120 crystals, r²SCAN's static permittivity was typically 4% off below 20, and 21% above. Our DFT code gives the electrons' response and force constants. A repeat uses VASP. Our own scripts take slopes where runs give only forces or Berry phases, impose symmetry and sum rules, find the modes, and apply Gonze and Lee's formulas."}, "notes": ["Our DFT code calculated the response to a field and the vibrations at Γ by perturbation theory in HSEsol, for the relaxed crystal."], "values": {"electronic_permittivity": 1.99, "static_permittivity": 8.9, "refractive_index": 1.411, "birefringence": 0, "lowest_optical_vibration_at_Γ_in_cm⁻¹": 315, "highest_vibration_at_Γ_without_the_longitudinal_shift_in_cm⁻¹": 315, "highest_vibration_at_Γ_with_the_longitudinal_shift_in_cm⁻¹": 666}, "structure": {"cell": {"a": 3.964}, "sites": [["Li", "4a", 0, 0, 0], ["F", "4b", 0.5, 0.5, 0.5]], "relaxed_in": "HSEsol", "starting_structure": "a measured one from the Crystallography Open Database"}, "notes_on_the_results": {"notes": ["Electronic permittivity ε∞, with the ions held: 1.99. Well below the gap and above the vibrations, the mean gives a refractive index of 1.411.", "Born charges in e, as means over directions: Li +1.05, F −1.05.", "Static permittivity, with the ions free and the cell held: 8.87. The ions' part comes from the vibration at 315 cm⁻¹, whose kinetic energy is 73% Li and 27% F.", "Optical vibrations at Γ, without the longitudinal shift, in cm⁻¹: 315* (×3). Those marked * are infrared-active. With the field that a long polar wave brings, the highest frequency in any direction is 666 cm⁻¹."]}, "run_times": {"this_calculation": ["Our DFT code, HSEsol DFPT Γ-point phonons with their ground state (2 atoms, 8×8×8 k-mesh): 7 s on 16 vCPUs (Intel Xeon).", "Our DFT code, HSEsol single point (2 atoms, 5×5×5 k-mesh): 6 s on 16 vCPUs (Intel Xeon).", "Our DFT code, HSEsol DFPT permittivity and Born charges with their ground state (2 atoms, 5×5×5 k-mesh, 6×6×6 k-mesh for the field's response in a reduced basis, 5×5×5 k-mesh for the exact exchange in that response): 9 s on 16 vCPUs (Intel Xeon).", "Together these used 5.9 vCPU-minutes."]}}